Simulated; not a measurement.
{"formula": "CdFe2O4", "space_group": "Fd-3m", "property": "a magnetic insulator's quasiparticle gap, and each spin's band edges", "method": {"name": "spin-polarised G₀W₀, starting from the crystal as relaxed in r²SCAN+U (U = 2.5 eV on Fe)", "program": "VASP 6.6.1", "settings": {"start": "HSE06"}, "as_run": ["G₀W₀ from HSE06, by VASP, on its structure and magnetic order from r²SCAN+U, with the screening's full dependence on frequency and without spin–orbit coupling or phonons. The d orbitals of Fe are filled as in the ground state, but neither HSE06 nor G₀W₀ has a U.", "The shifts are those of like states in PBEsol+U, at the edges' k-points and others near them in energy. They are found in a fixed potential, so any reordering of the d orbitals is left out."], "by_quantity": ["band gap, least direct gap: G₀W₀ from HSE06", "band gap: G₀W₀ from HSE06 with spin–orbit coupling"], "spin_orbit_shift_from": {"band gap": "PBEsol+U"}, "in_general": "One step of many-body perturbation theory corrects each spin's band edges, in the ground state's magnetic order. Multiplets and phonons are left out, as is spin–orbit coupling unless named. Against 15 magnets' measured, mostly optical gaps, G₀W₀ from r²SCAN missed by 0.35 eV on average. From HSE06 it was near for Mn²⁺, and otherwise 0.8–1.8 eV too wide. In one more, nearly gapless in r²SCAN, both were far too narrow. VASP calculates every self-energy. Our own scripts extrapolate its results in mesh and basis, carry the basis's effect from state to state by a fit, interpolate between k-points, and add spin–orbit shifts from r²SCAN+U, or else PBEsol+U.", "caveats": ["In tests on several magnets, a second GW code with other pseudopotentials gave gaps up to 0.6 eV wider or narrower, which the stated numerical error doesn't cover."]}, "notes": ["G₀W₀ from HSE06, by VASP, on its structure and magnetic order from r²SCAN+U, with the screening's full dependence on frequency and without spin–orbit coupling or phonons. The d orbitals of Fe are filled as in the ground state, but neither HSE06 nor G₀W₀ has a U."], "caution": "Some of these results are doubtful; see the notes after them.", "values": {"band_gap_by_G₀W₀_from_HSE06_in_eV": 4.21, "least_direct_gap_within_one_spin_by_G₀W₀_from_HSE06_in_eV": 4.21, "splitting_of_the_conduction_edge_between_the_spins_by_G₀W₀_from_HSE06_in_eV": 0, "splitting_of_the_valence_edge_between_the_spins_by_G₀W₀_from_HSE06_in_eV": 0, "edges_in_opposite_spins_by_G₀W₀_from_HSE06": false, "band_gap_of_the_HSE06_run_from_which_G₀W₀_starts_in_eV": 3.38, "margin_from_the_conduction_edge_up_to_the_lowest_empty_d_level_by_G₀W₀_from_HSE06_in_eV": 0, "band_gap_by_G₀W₀_from_HSE06_with_spin–orbit_coupling_in_eV": 4.21, "splitting_of_the_conduction_edge_between_the_spins_by_G₀W₀_from_HSE06_with_spin–orbit_coupling_in_eV": 0, "margin_from_the_conduction_edge_up_to_the_lowest_empty_d_level_by_G₀W₀_from_HSE06_with_spin–orbit_coupling_in_eV": 0}, "structure": {"origin_choice": 2, "cell": {"a": 8.733}, "sites": [["Cd", "8a", 0.125, 0.125, 0.125], ["Fe", "16d", 0.5, 0.5, 0.5], ["O", "32e", 0.2673, 0.2673, 0.2673]], "relaxed_in": "r²SCAN+U (U = 2.5 eV on Fe)", "starting_structure": "a calculated one from the Materials Project"}, "notes_on_the_results": {"notes": ["Band gap by G₀W₀: 4.21 eV, direct. That is in the zone of the magnetic cell, which is twice as large as the crystal's primitive cell and folds its bands. Other k-points, in another valley or along a flat band, lie so near an edge in energy that whether the gap is direct is too close to tell.", "By their charge within the atoms' spheres, the states at the top are 61% O p and 21% Fe d, and those at the bottom 64% Fe d. In these runs HSE06's own gap is 3.38 eV, and these two states lie 3.51 eV apart in it. The electrons' permittivity ε∞, in the RPA on HSE06's orbitals, is 4.3 on the finest mesh. The quasiparticles' weights Z are 0.76 at the top and 0.73 at the bottom.", "Convergence: meshes of 2 and 8 k-points, with the screening and the empty bands cut off at 100 eV, put the two edge states 4.27 eV apart. Extrapolating the mesh changes that by +0.01 eV, and extrapolating the basis by −0.06 eV. These steps are numerical, and only their sum is G₀W₀'s gap. The basis's effect was found by G₀W₀ from r²SCAN+U on a coarse mesh, in the chemical cell with parallel spins, with cutoffs of up to 340 eV, and carried to these states by a fit on their orbitals. The gap's numerical error is about ±0.18 eV, mostly from the basis.", "With spin–orbit coupling and the spins along c, the gap is 4.21 eV. The shifts are those of like states in PBEsol+U, at the edges' k-points and others near them in energy. They are found in a fixed potential, so any reordering of the d orbitals is left out. Self-consistent r²SCAN+U was tried first, but didn't finish, or didn't reach this state or find its like levels."], "on_the_method": {"caveats": ["Its least direct gap is in the zone of its magnetic cell, which is larger than the crystal's primitive cell and folds its bands, so an indirect gap can appear direct.", "The gap's numerical error is about ±0.18 eV, mostly from the basis."], "uncertainty_of_the_calculation": {"band gap": "0.18 eV"}}}, "run_times": {"this_calculation": ["VASP, G₀W₀@HSE06 quasiparticle energies with ground states in r²SCAN+U and HSE06 (28 atoms, 2 k-points, 912 bands, 100 eV screening cutoff, spin-polarised): 29 min on 16 vCPUs (Intel Xeon).", "VASP, G₀W₀@HSE06 quasiparticle energies with ground states in r²SCAN+U and HSE06 (28 atoms, 2×2×2 k-mesh, 896 bands, 100 eV screening cutoff, spin-polarised): 4.4 h on 32 vCPUs (AMD EPYC).", "VASP, G₀W₀@r²SCAN+U quasiparticle energies with their ground state (14 atoms, 4 k-points, 448 bands, 100 eV screening cutoff, spin-polarised): 3.4 min on 16 vCPUs (Intel Xeon).", "VASP, G₀W₀@r²SCAN+U quasiparticle energies with their ground state, 2 runs (14 atoms, 4 k-points, spin-polarised): 29 min (1,664 bands, 260 eV screening cutoff) and 41 min (2,432 bands, 340 eV screening cutoff) on 32 vCPUs.", "VASP, r²SCAN+U band energies with and without spin–orbit coupling, including their ground state, with its SCF unconverged (28 atoms, 2 k-points, spin-polarised): 76 min on 16 vCPUs (Intel Xeon).", "VASP, PBEsol+U band energies with and without spin–orbit coupling, including ground states in r²SCAN+U and PBEsol+U (28 atoms, 2 k-points, spin-polarised): 11 min on 16 vCPUs (AMD EPYC).", "Together these used 210 vCPU-hours."]}}